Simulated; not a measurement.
{"formula": "LaRu2", "space_group": "Fd-3m", "property": "relaxed structure and ground state", "method": {"name": "r²SCAN0", "program": "dft", "in_general": "The crystal is relaxed with density functional theory in a plane-wave PAW code, using r²SCAN0, a hybrid of r²SCAN with a quarter of exact exchange, with spin. DFT starts from a learned potential's guess (PET-MAD or PET-OMat) where that lies near the starting structure, and from the starting structure too where the guess goes far. A few collinear magnetic orders are tried wherever a moment survives, and the relaxation keeps the starting symmetry unless such an order lowers it. All this is at 0 K, for perfectly ordered crystals, without zero-point energy, spin–orbit coupling, a Hubbard U or long-range dispersion forces. Here r²SCAN relaxes each crystal first and searches its magnetic orders. r²SCAN0 then relaxes it again on a coarser k-mesh, and its energy is corrected to the usual mesh by the change that r²SCAN shows between the two. In HSE06, where we tested it, that leaves an error of about 2 meV per atom in an insulator, and up to 20 in a metal. Where both functionals give a crystal no moments and a gap of over 0.15 eV, and r²SCAN shows that the coarser mesh displaces its structure, that is corrected in the same way.", "caveats": ["In a magnetic alloy or element, r²SCAN0 has several states of the d orbitals, and one of lower symmetry may lie below this one. In our tests in HSE06 one did in four of eight such metals, by 0.04 to 0.21 eV per atom. Opposed spins can themselves lower the symmetry and reach such a state, so the difference between the two orders may be off by as much."]}, "notes": ["In a magnetic alloy or element, r²SCAN0 has several states of the d orbitals, and one of lower symmetry may lie below this one. In our tests in HSE06 one did in four of eight such metals, by 0.04 to 0.21 eV per atom. Opposed spins can themselves lower the symmetry and reach such a state, so the difference between the two orders may be off by as much.", "r²SCAN0 began from r²SCAN's result, and ran on a coarser k-mesh. Its energy is corrected to the usual mesh by the change that r²SCAN shows between the two, which in a metal leaves it uncertain by 5 to 20 meV per atom."], "values": {"volume_Å3_per_atom": 19.29, "density_g_per_cm3": 9.79, "formation_energy_eV_per_atom": -0.254, "band_gap_eV": 0.0, "magnetic_order": "ferromagnetic", "net_spin_moment_μB_per_formula_unit": 2.2, "largest_atomic_spin_moment_μB": 1.45}, "structure": {"origin_choice": 2, "cell": {"a": 7.735}, "sites": [["La", "8a", 0.125, 0.125, 0.125], ["Ru", "16d", 0.5, 0.5, 0.5]], "relaxed_in": "r²SCAN0", "starting_structure": "a measured one from the Crystallography Open Database", "before_relaxation": {"space_group": "Fd-3m", "origin_choice": 2, "cell": {"a": 7.71}, "sites": [["La", "8a", 0.125, 0.125, 0.125], ["Ru", "16d", 0.5, 0.5, 0.5]]}}, "measured": ["Measured at an unlisted temperature: a = 7.710 Å (Dewees et al., Journal of the Less-Common Metals 86, L9, 1982; COD 1523459). The relaxed volume is 1.0% larger."], "notes_on_the_results": {"notes": ["Relaxed LaRu₂: space group Fd-3m, 6 atoms in the primitive cell, 19.29 Å³ per atom, 9.79 g/cm³", "Neighbours: La has 12 Ru at 3.21 Å and 4 La at 3.35 Å. Ru has 6 Ru at 2.73 Å and 6 La at 3.21 Å [icosahedron].", "Formation energy: −0.254 eV per atom, from double hcp La (space group P6_3/mmc) and hcp Ru (space group P6_3/mmc).", "Magnetism: ferromagnetic, with a net moment of 2.20 μB per formula unit (μ₀M = 0.444 T). The moments within atomic spheres, whose radii are about 0.4 of each atom's shortest bond and so grow with it, are La −0.30, Ru 1.45 μB. The opposed moments on La are too small to count in the order's name, and over 0.5 μB they would make it ferrimagnetic. r²SCAN searched the magnetic orders from seven collinear starts, and its best with opposed spins was then relaxed in r²SCAN0 too. In r²SCAN0 that lies 61 meV per Ru above parallel spins, give or take 30 on these k-meshes. In r²SCAN itself, the best order with opposed spins lies 0.6 meV per magnetic atom below parallel spins.", "r²SCAN had relaxed the crystal to 18.93 Å³ per atom.", "Band gap (r²SCAN0): none, so it is a metal."]}, "run_times": {"this_calculation": ["r²SCAN single point, 18 runs: from 4 s (6 atoms, 128 k-points, spin-polarised) to 53 s (12 atoms, 216 k-points, spin-polarised, light settings) on 4 vCPUs, summing to 3.9 min.", "r²SCAN single point, 5 runs (12 atoms, spin-polarised): from 8 s (256 k-points, light settings) to 23 s (400 k-points) on 16 vCPUs, summing to 85 s.", "r²SCAN relaxation, 2 runs (6 atoms, 7×7×7 k-mesh, spin-polarised): 11 s (4 steps) and 13 s (5 steps) on 4 vCPUs (AMD EPYC).", "r²SCAN relaxation (12 atoms, 512 k-points, spin-polarised, 9 steps): 58 s on 16 vCPUs (AMD EPYC).", "r²SCAN0 single point, 4 runs: from 75 s (6 atoms, 128 k-points) to 35 min (12 atoms, 64 k-points, spin-polarised) on 16 vCPUs, summing to 55 min.", "r²SCAN0 relaxation, 2 runs (spin-polarised): 8.4 min (6 atoms, 128 k-points, 5 steps) and 18 min (12 atoms, 64 k-points, 7 steps) on 16 vCPUs.", "Together these used 23 vCPU-hours."]}}